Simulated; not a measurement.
{"formula": "NaGaNpO5", "space_group": "C2/c", "property": "relaxed structure and formation energy", "method": {"name": "r²SCAN+U (U = 1 eV on Np)", "program": "dft", "known_error": "On 18 oxides and halides of Np and Pu in our tests, each left out of the fit of its elements' energies, it missed measured formation enthalpies by 0.04 eV per atom on average, but, partly against estimated enthalpies, it put some halides 0.05 to 0.27 too low."}, "notes": ["A learned potential took the relaxation's first steps, and DFT finished it. No distortion of lower symmetry was looked for, except any that an order of spins or orbitals brings, so the crystal may be unstable against one.", "The values with spin–orbit coupling rest on a further run, with no atom moved and the spins started along c. All the others leave it out.", "The hull is built from a list of measured and predicted phases of these elements, in the same method. Most of those were relaxed by a learned potential and then loosely by DFT, which in a few left the potential's cell as it was.", "The energies of the metals with a U, and of O₂, F₂ and Cl₂, each have a shift that is fitted to measured formation enthalpies.", "A label such as O1 counts that element's sites, in the structure's order.", "The formation energy is relative to bcc Na, α-Ga, Np's fitted energy and O₂'s fitted energy.", "Our list of phases has no other structure of this formula, so none was compared.", "The moments on neptunium are the spins alone, without the orbital moment, which opposes the spin and is usually as large or larger. The real moments on neptunium, and their order, may be quite different, or they may vanish.", "Neptunium has no stable isotope, so this crystal is radioactive.", "Its gap is called direct or indirect in the zone of the magnetic cell, which is twice as large as the crystal's primitive cell and folds its bands.", "The formation energy isn't corrected for spin–orbit coupling.", "In our tests on NpO₂ and PuO₂, the gap in r²SCAN+U was 0.9 to 1.4 eV too narrow (against the measured gaps in McCleskey et al., J. Appl. Phys. 113, 013515, 2013).", "With spin–orbit coupling a gap in r²SCAN+U is usually too narrow, so it needn't be nearer the real one than the gap without.", "r²SCAN+U can choose the wrong magnetic order, or give one to a crystal that really has none."], "caution": "Some of these results are doubtful; see the notes after them.", "values": {"formation_energy_eV_per_atom": -2.51, "energy_above_hull_meV_per_atom": 73, "band_gap_eV": 2.55, "gap_is_direct": true, "least_direct_gap_eV": 2.55, "density_g_per_cm3": 5.95, "volume_Å3_per_atom": 14.28, "magnetic_order": "antiferromagnetic", "kind_of_order_is_decided_in_this_method": true, "net_moment_μB_per_formula_unit": 0.0, "band_gap_with_spin_orbit_eV": 2.1, "dimensions_of_bonding": 3, "is_polar": false, "nearest_neighbours_Å": {"Ga–O": 1.84, "Np–O": 2.03, "Na–O": 2.36}, "neighbours": {"Na": "7 O (5 at 2.36 to 2.56 and 2 at 2.98 Å) [2 more O at 3.53 Å]", "Ga": "4 O at 1.84 Å [GaO₄ tetrahedron, angles 102 to 114°]", "Np": "6 O (2 at 2.03, 2 at 2.06 and 2 at 2.10 Å) [NpO₆ octahedron]", "O1": "2 Np at 2.10 Å (138° apart) and 1 Na at 2.36 Å", "O2": "1 Ga at 1.84 Å, 1 Np at 2.06 Å and 2 Na at 2.46 and 2.98 Å", "O3": "1 Ga at 1.84 Å, 1 Np at 2.03 Å and 1 Na at 2.56 Å"}, "shortest_distances_of_other_pairs_Å": {"Na–Ga": 3.29, "Ga–Np": 3.49, "Na–Np": 3.53, "Np–Np": 3.91}, "lowest_mixture_of_other_formulas": [{"formula": "Na2Np2O7", "space_group": "C2/m", "share_of_atoms": 0.688, "formation_energy_eV_per_atom": -2.768, "structure_is_by_analogy": true}, {"formula": "Ga2O3", "space_group": "C2/m", "share_of_atoms": 0.312, "formation_energy_eV_per_atom": -2.176, "structure_is_from": "the Materials Project"}], "energy_above_that_mixture_meV_per_atom": 73}, "structure": {"cell": {"a": 6.933, "b": 9.292, "c": 7.825, "beta": 114.96}, "sites": [["Na", "4e", 0, 0.3348, 0.25], ["Ga", "4e", 0, 0.689, 0.25], ["Np", "4a", 0, 0, 0], ["O", "4e", 0, 0.0808, 0.25], ["O", "8f", 0.1125, 0.1969, 0.6232], ["O", "8f", 0.1936, 0.436, 0.9169]], "relaxed_in": "r²SCAN+U (U = 1 eV on Np)", "before_relaxation": {"source": "a calculated one from the Alexandria database", "space_group": "C2/c", "cell": {"a": 7.114, "b": 9.38, "c": 7.931, "beta": 115.48}, "sites": [["Na", "4e", 0, 0.3312, 0.25], ["Ga", "4e", 0, 0.687, 0.25], ["Np", "4a", 0, 0, 0], ["O", "4e", 0, 0.0761, 0.25], ["O", "8f", 0.1028, 0.1997, 0.6167], ["O", "8f", 0.1966, 0.4399, 0.9101]]}}, "notes_on_the_results": {"notes": ["Through its 7 O, Na shares edges with 2 Na, 1 Ga and 4 Np, and corners with 4 Ga. Through its 4 O, Ga shares an edge with 1 Na, and corners with 4 Na and 4 Np. Through its 6 O, Np shares edges with 4 Na, and corners with 4 Ga and 2 Np (Np–O–Np 138°).", "Occupations of the f shells' natural orbitals, out of 1 for each spin, with U = 1 eV on Np: Np, majority 1.00, 0.39, 0.36, 0.33, 0.14 × 2, 0.12 and minority 0.28, 0.26, 0.23, 0.13 × 2, 0.11, 0.00. These 5f orbitals are found without spin–orbit coupling, which would mix them, so the real states are combinations of them.", "The electrons with a U may settle in several states, and this is the lowest that a search found in this cell.", "Its band edges weren't searched for again with spin–orbit coupling, so its gap with that may be too wide."]}, "run_times": {"relaxation_and_ground_state": ["The learned potential PET-OMat, first guess at the structure, which DFT may not use (16 atoms): 11 s on 4 vCPUs (Intel Xeon).", "r²SCAN+U single point, 8 runs: from 30 s (16 atoms, 45 k-points, light settings) to 66 s (16 atoms, 45 k-points, spin-polarised) on 4 vCPUs (Intel Xeon), summing to 6.8 min.", "r²SCAN+U single point, 10 runs (spin-polarised): from 18 s (16 atoms, 45 k-points, light settings) to 81 s (32 atoms, 90 k-points) on 16 vCPUs (Intel Xeon), summing to 6.0 min.", "r²SCAN+U search for the lowest filling of the orbitals, 2 runs (spin-polarised, light settings): 41 s (32 atoms, 6 k-points) and 2.4 min (16 atoms, 12 k-points) on 4 vCPUs (Intel Xeon).", "r²SCAN+U relaxation (16 atoms, 45 k-points, spin-polarised, 9 steps): 2.9 min on 16 vCPUs (Intel Xeon).", "r²SCAN+U single point with band energies, 3 runs (32 atoms, spin-polarised): from 37 s (20 k-points, bands at 12 k-points) to 2.0 min (90 k-points, bands at 66 k-points) on 16 vCPUs (Intel Xeon), summing to 3.9 min.", "r²SCAN+U+SOC single point with band energies (32 atoms, 20 k-points, bands at 12 k-points): 3.8 min on 16 vCPUs (AMD EPYC).", "Together these used 5.1 vCPU-hours."]}}